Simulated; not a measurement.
{"formula": "Sr2(CN2)Cl2", "space_group": "C2/m", "property": "point defect", "of": {"defect": "Cl on N's site"}, "method": {"name": "HSE06 supercell at one k-point, with the atoms held where r²SCAN left them after a search in PBEsol, and corrected for its size", "program": "VASP 6.6.1, with our DFT code for the band gap and the permittivities, and pydefect 0.10.1 for the correction"}, "notes": ["Charges from +2 to −4 were calculated, in a supercell of 56 atoms whose images lie 11.2 Å apart. There, at one mean-value k-point, away from Γ, VASP relaxed 27 defect structures with PBEsol, and then, with r²SCAN, the best at each charge that the defect held. A relaxation stops, often at its first step in the second functional, once it is predicted to gain under 4 meV more in the first or 8 meV in the second, and that gain is counted. One that runs out of steps may have up to 50 meV left. The size correction (after Kumagai and Oba) uses a static permittivity of 6.3 to 7.9 by axis.", "VASP then ran HSE06 on six of the defect's structures and on the perfect cell, with the atoms held. Those are the states that were stable in r²SCAN or might become so, and the hybrid hasn't tested any other charge. The valence-band top is the perfect cell's highest level, moved by r²SCAN's step from its k-point to the true top, and the gap of 5.5 eV is HSE06's by our DFT code.", "The remaining notes are on the crystal's structure and ground state.", "The gap in r²SCAN is typically 20 to 30% too narrow, by our tests."], "caution": "Some of these results are doubtful; see the notes after them.", "structure": {"cell": {"a": 9.655, "b": 4.267, "c": 7.275, "beta": 97.98}, "sites": [["Sr", "4i", 0.3179, 0, 0.2284], ["C", "2a", 0, 0, 0], ["N", "4i", 0.1151, 0, 0.946], ["Cl", "4i", 0.37, 0, 0.6488]], "relaxed_in": "r²SCAN", "starting_structure": "a measured one from the Crystallography Open Database"}, "values": {"host_band_gap_eV": 5.46, "stable_charges": null, "transition_levels": [{"charges": "+2/0", "above_valence_band_eV": null, "below_conduction_band_eV": null}, {"charges": "0/-1", "above_valence_band_eV": null, "below_conduction_band_eV": null}, {"charges": "-1/-2", "above_valence_band_eV": null, "below_conduction_band_eV": null}]}, "ground_state": {"method": "r²SCAN", "program": "our DFT code", "energy_above_hull_meV_per_atom": 0, "magnetic_order": "none"}, "notes_on_the_results": {"notes": ["The study in r²SCAN has these doubts. At a charge of +2, but for the move of the valence-band top to HSE06's, holes are bound hardly more deeply than in the perfect crystal, if at all, and may lie on the host. So that charge isn't counted. At a charge of −1, but for the move of the conduction-band bottom to HSE06's, electrons are bound hardly more deeply than in the perfect crystal, if at all, and may lie on the host. So that charge isn't counted. Whether a charge more positive than 0 is stable isn't known, since that turns on an energy that this method can't give. Whether a charge more negative than 0 is stable isn't known, since that turns on an energy that this method can't give. The hybrid ran only on its structures, so a level beside a charge of +2 and −1 isn't settled here either.", "As the Fermi level rises through the gap, the defect's charge seems to go from +2 to 0, then −1, then −2. (+2/0) isn't settled, and came out 0.42 eV above the valence-band top and 5.04 eV below the conduction-band bottom. It takes more than one electron at once (negative U), and there the charge +1 lies 0.44 eV higher. (0/−1) isn't settled, and came out 4.61 eV above the valence-band top and 0.85 eV below the conduction-band bottom. (−1/−2) isn't settled, and came out 5.24 eV above the valence-band top and 0.22 eV below the conduction-band bottom.", "Counting from the valence-band top, the study from r²SCAN's energies, in the same gap, has (+2/0) at 0.31 eV; (0/−1) at 4.46 eV; (−1/−2) at 5.15 eV. Not all of that study's levels are settled.", "At a charge of +2, it has 1 C at 1.60 Å, where N had 1 C at 1.23 Å. At a charge of 0, it has 5 Sr at 2.90 to 3.53 Å, 5 Cl at 3.04 to 3.53 Å and 1 C at 3.30 Å, where N had 1 C at 1.23 Å, 2 Sr at 2.61 Å and 1 Cl at 3.49 Å, and lies 2.7 Å off the site. At a charge of −1, with one unpaired electron and 66% of the atoms' spin on one N and one C, it has 5 Sr at 3.00 to 3.24 Å, 5 Cl at 3.07 to 3.57 Å, 1 C at 3.30 Å and 1 N at 3.60 Å, where N had 1 C at 1.23 Å and 2 Sr at 2.61 Å, and lies 3.0 Å off the site. At a charge of −2, with two unpaired electrons and 65% of the atoms' spin on one C and one N, it has 5 Sr at 3.04 to 3.12 Å, 5 Cl at 3.10 to 3.48 Å, 1 N at 3.41 Å and 1 C at 3.47 Å, where N had 1 C at 1.23 Å and 2 Sr at 2.61 Å, and lies 3.2 Å off the site, and one Sr atom has moved 0.7 Å towards the defect's site.", "At a charge of +2, HSE06 leaves a force of 0.9 eV/Å, net of any in the perfect cell, on an atom, so that state might gain up to some tenths of an eV by relaxing.", "At a charge of 0, −2 and −4 at least one starting structure didn't settle, or rearranged the whole cell, and is left out. That near the conduction-band bottom, and at so high a charge, (−1/−2) may not lie in the gap at all, given the error of the correction for the cell's size.", "Each charge's spin was chosen at a k-point that splits degenerate levels, and in PBEsol unless another came close there, so a higher one may be the true one. At a charge of 0, −1 and −2 it has moved so far that it is really an interstitial beside a vacancy. Only the nearest neighbours are listed, so longer bonds may be left out.", "HSE06 often makes so wide a gap too narrow, by a few tenths of an eV or, in the widest, by over 2 eV, so levels may lie further from one edge or both than is given, and one just inside the true gap may be missed."], "on_the_method": {"known_error": "This sort of defect wasn't checked systematically, but donors' levels deeper than 0.1 eV were 0.3 eV from measured ones on average, and anion vacancies' 0.5 eV."}}, "run_times": {"this_property": ["Our DFT code, r²SCAN single point (7 atoms, 72 k-points): 5 s on 4 vCPUs (AMD EPYC).", "Our DFT code, HSE06 single point with band energies (7 atoms, 36 k-points, bands at 3 k-points): 30 s on 16 vCPUs (Intel Xeon).", "Our DFT code, r²SCAN single point with band energies (7 atoms, 162 k-points, bands at 4 k-points): 5 s on 4 vCPUs (AMD EPYC).", "Our DFT code, r²SCAN DFPT Γ-point phonons, permittivity and Born charges with their ground state (7 atoms, 72 k-points, further k-points of its own for the field's response): 8 s on 16 vCPUs (AMD EPYC).", "pydefect, finite-size charge corrections, 37 runs: 2 to 4 s each on 4 vCPUs, summing to 95 s.", "Its runs, timed or not, include those on the perfect crystal, and the semilocal search for the defect's structures."]}}